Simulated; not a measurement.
{"formula": "C13H18N4O2S", "space_group": "P-1", "property": "effective masses", "method": {"name": "r²SCAN+rVV10 without spin–orbit coupling or phonons, as the bare bands' conductivity masses, averaged over each edge's carriers at 300 K", "program": "The DFT code and BoltzTraP2 26.3.1"}, "notes": ["A carrier's mass is the harmonic mean over directions.", "The distance to the next band is the least at one k-point, among the states within 0.1 eV of the edge.", "A density-of-states mass gives the effective density of states at 300 K, and can lie under the conductivity mass where a band isn't parabolic.", "Values are capped at 50 mₑ. A heavier mass is only rough, and the interpolation's noise can make it far too light.", "Coordinates of k are in the reciprocal axes of the conventional cell.", "The remaining notes are on the crystal's structure and ground state.", "In a crystal of molecules, the gap in r²SCAN+rVV10 was typically 35 to 45% narrower than by G₀W₀ in our tests."], "values": {"electron_mass_mₑ": 9.7, "electron_masses_by_direction_mₑ": {"at 4° from [101]": 6.2, "at 19° from [11−1]": 8.0, "at 28° from [1−1−1]": 46}, "electron_density_of_states_mass_mₑ": 9.4, "effective_density_of_conduction_states_at_300_K_per_cm3": 7.2e+20, "conduction_bottom_at": "zone-boundary point k = (0.5, 0, 0.5)", "distance_to_the_next_conduction_band_eV": 0.01, "hole_mass_mₑ": 25, "hole_masses_by_direction_mₑ": {"at 11° from a": 14, "at 22° from the normal to the ac plane": 24, "at 17° from [1−1−1]": "over 50"}, "hole_density_of_states_mass_mₑ": 9.1, "effective_density_of_valence_states_at_300_K_per_cm3": 6.9e+20, "valence_top_at": "zone-boundary point k = (0.5, 0.5, 0)", "distance_to_the_next_valence_band_eV": 0.07}, "structure": {"cell": {"a": 7.439, "b": 9.208, "c": 11.617, "alpha": 80.27, "beta": 71.31, "gamma": 72.91}, "sites": [["C", "2i", 0.0315, 0.2864, 0.4481], ["C", "2i", 0.0762, 0.3206, 0.5464], ["C", "2i", 0.0662, 0.6668, 0.3414], ["C", "2i", 0.1542, 0.7345, 0.5382], ["C", "2i", 0.1909, 0.7879, 0.64], ["C", "2i", 0.187, 0.9518, 0.6317], ["C", "2i", 0.2396, 0.0378, 0.1277], ["C", "2i", 0.244, 0.4637, 0.8464], ["C", "2i", 0.2476, 0.9262, 0.0515], ["C", "2i", 0.2509, 0.6863, 0.3251], ["C", "2i", 0.2784, 0.4507, 0.0504], ["C", "2i", 0.2947, 0.7213, 0.4239], ["C", "2i", 0.3582, 0.266, 0.3214], ["H", "2i", 0.0296, 0.6449, 0.2638], ["H", "2i", 0.0449, 0.023, 0.623], ["H", "2i", 0.0973, 0.1215, 0.144], ["H", "2i", 0.1556, 0.4023, 0.1022], ["H", "2i", 0.2205, 0.3335, 0.5364], ["H", "2i", 0.2106, 0.5088, 0.6738], ["H", "2i", 0.2131, 0.9799, 0.7115], ["H", "2i", 0.2365, 0.6458, 0.9256], ["H", "2i", 0.2611, 0.9812, 0.2145], ["H", "2i", 0.2897, 0.5325, 0.1036], ["H", "2i", 0.3538, 0.0973, 0.0819], ["H", "2i", 0.2973, 0.9803, 0.5493], ["H", "2i", 0.3669, 0.3789, 0.3326], ["H", "2i", 0.3599, 0.6782, 0.2366], ["H", "2i", 0.4173, 0.1828, 0.3876], ["H", "2i", 0.4132, 0.3587, 0.0337], ["H", "2i", 0.4421, 0.2347, 0.2296], ["H", "2i", 0.4464, 0.2569, 0.6713], ["O", "2i", 0.1603, 0.2657, 0.3355], ["O", "2i", 0.4696, 0.7455, 0.4149], ["N", "2i", 0.2231, 0.5545, 0.7437], ["N", "2i", 0.2178, 0.7047, 0.7365], ["N", "2i", 0.2501, 0.5312, 0.9368], ["N", "2i", 0.2553, 0.836, 0.9909], ["S", "2i", 0.2595, 0.2752, 0.8528]], "relaxed_in": "r²SCAN+rVV10", "starting_structure": "a measured one from the Crystallography Open Database"}, "ground_state": {"method": "r²SCAN+rVV10", "program": "dft", "energy_above_hull_meV_per_atom": 223, "magnetic_order": "none"}, "notes_on_the_results": {"notes": ["Holes, whose edge lies at the zone-boundary point k = (0.5, 0.5, 0): 14.5 mₑ at 11° from a, 24.5 at 22° from the normal to the ac plane and 97 at 17° from [1−1−1], with a harmonic mean of 24.9. Their density-of-states mass, with all bands and valleys, is 9.15 mₑ. At the edge's own wavevector, the next band lies 0.16 eV lower. Among the states within 0.1 eV of the edge, that vertical distance falls to about 0.07 eV.", "The remaining notes are on the crystal's structure and ground state.", "Its volume ends 7% smaller than in the measured structure from which it began. The calculation leaves out thermal and zero-point expansion."], "on_the_method": {"known_error": "We have no test on crystals of molecules or on bands as narrow as its electrons' and holes', whose masses depend strongly on the functional, and whose real carriers often hop as small polarons."}}, "run_times": {"this_property": ["r²SCAN+rVV10 single point with band energies, 5 runs (76 atoms, 18 k-points): from 25 s (bands at 46 k-points) to 2.1 min (bands at 320 k-points) on 16 vCPUs, summing to 5.9 min.", "BoltzTraP2, band interpolation and Boltzmann transport (76 atoms, 9 bands, 415 irreducible k-points): 5 s on 4 vCPUs (AMD EPYC).", "Together these used 95 vCPU-minutes."]}}